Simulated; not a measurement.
{"material": "amorphous P₀.₇Mg₀.₃O₂.₀₅ on Si", "family": "amorphous insulators on silicon, germanium and other cubic channels", "design": {"channel": "Si", "host": "P", "guest": "Mg", "share": 0.3, "nitrogen": 0}, "what": "one cell of amorphous P₀.₇Mg₀.₃O₂.₀₅", "formula": "Mg11O76P26", "method": "Quenched from the melt with the learned potential PET-MAD, which also gave the vibrations, and relaxed with its cell in r²SCAN (our DFT code). The gap with vibrations is from one snapshot, so its difference from the gap at rest is noisy. A gap is at Γ. It passes over one filled level for every 20 anions, and up to as many empty ones that are spread over fewer than ten atoms. The optical permittivity is from r²SCAN in VASP.", "check_against_measurements": {"summary": "This method failed its check, against internal photoemission from one group on 12 channels and photoemission from seven groups on silicon. Between channels, a change in the insulator's conduction edge over the channel's valence edge was 0.68 eV off (root mean square), where 0.5 was allowed and predicting no change gives 0.70. A change of insulator was 0.69 eV off for electrons, against 0.64, and 0.87 for holes, against 0.92. Without silica, both were about twice as far off as predicting no change. Against internal photoemission, the conduction edges of insulators other than silica lay 0.5 eV too low on silicon, on average, and 0.5 eV too high on germanium. Barriers for holes were 0.7 eV too high on average, and Al₂O₃'s and HfO₂'s on silicon 0.9 to 2.3 eV too high. Nine of the alloy channels weren't compared, SiGe among them. The channel's gap, which the barrier for electrons subtracts, is unchecked, as are the density, the permittivity and the bonds.", "properties": {}}, "caveats": ["By our own rule, a cell is partly crystallised if its cations' strongest Bragg peak is over half a perfect crystal's. Glassy ones have 0.15 to 0.4 of it, and some lie between.", "The hybrid's gaps of these glasses can miss those of real films by about 2 eV either way. Silica's is 9.9 eV against a measured 8.9 (Afanas'ev and Stesmans, 2000)."], "quench_ps": 14.7, "partly_crystallised": false, "density_g_cm3": 2.171, "optical_permittivity_zz": 2.073, "gap_ev": {"r2scan": 5.305, "hse06": 6.449, "dielectric_dependent_pbe0": 9.676, "dielectric_dependent_pbe0_with_vibrations": 8.897}, "cations": {"Mg": {"anions_around": 4.636, "median_bond_angstrom": 1.993}, "P": {"anions_around": 4.0, "median_bond_angstrom": 1.546}}, "largest_force_left_ev_angstrom": 0.021, "structure_from_learned_potential": {"lattice_angstrom": [[12.134, 0.0, 0.0], [0.0, 12.134, 0.0], [0.0, 0.0, 12.134]], "sites_fractional": [["O", 0.3082, 0.7593, 0.7548], ["O", 0.1513, 0.3954, 0.8777], ["O", 0.5504, 0.4889, 0.92], ["P", 0.8666, 0.965, 0.3903], ["O", 0.87, 0.5045, 0.3592], ["P", 0.8864, 0.9622, 0.8332], ["P", 0.2395, 0.3939, 0.9751], ["O", 0.329, 0.0763, 0.5143], ["O", 0.6682, 0.1533, 0.6208], ["O", 0.2398, 0.0691, 0.9821], ["O", 0.4189, 0.1625, 0.0584], ["O", 0.362, 0.564, 0.6898], ["O", 0.8236, 0.6386, 0.5636], ["O", 0.3505, 0.4344, 0.9174], ["O", 0.7706, 0.3357, 0.7953], ["P", 0.6851, 0.8177, 0.3167], ["Mg", 0.0956, 0.8491, 0.4607], ["P", 0.1755, 0.6176, 0.3434], ["O", 0.4919, 0.1345, 0.2774], ["P", 0.9778, 0.4748, 0.3104], ["O", 0.4174, 0.8806, 0.5377], ["Mg", 0.5141, 0.7558, 0.4927], ["Mg", 0.4895, 0.297, 0.2475], ["P", 0.0519, 0.3099, 0.8691], ["O", 0.7423, 0.1561, 0.2769], ["O", 0.7828, 0.9047, 0.3087], ["O", 0.0077, 0.2813, 0.9784], ["O", 0.8469, 0.4257, 0.6249], ["P", 0.2387, 0.2047, 0.257], ["O", 0.4264, 0.5494, 0.0746], ["O", 0.432, 0.962, 0.1586], ["O", 0.8274, 0.9687, 0.5077], ["Mg", 0.6227, 0.3912, 0.8159], ["O", 0.5499, 0.4672, 0.6941], ["O", 0.9066, 0.8363, 0.7813], ["O", 0.5536, 0.0478, 0.8568], ["P", 0.9394, 0.6635, 0.5913], ["O", 0.5721, 0.8719, 0.039], ["Mg", 0.6552, 0.9964, 0.9735], ["O", 0.0427, 0.4086, 0.4097], ["O", 0.6339, 0.503, 0.4444], ["Mg", 0.7815, 0.5, 0.4947], ["O", 0.9745, 0.3788, 0.7891], ["O", 0.264, 0.5851, 0.2669], ["O", 0.5487, 0.2567, 0.838], ["P", 0.8532, 0.1414, 0.3435], ["P", 0.2026, 0.0889, 0.4702], ["Mg", 0.98, 0.2626, 0.1415], ["Mg", 0.4172, 0.6072, 0.2229], ["O", 0.1058, 0.7862, 0.7885], ["O", 0.6273, 0.2898, 0.1715], ["O", 0.4777, 0.4514, 0.3126], ["P", 0.2037, 0.8389, 0.7209], ["O", 0.5148, 0.2609, 0.5177], ["P", 0.4816, 0.5477, 0.6334], ["P", 0.4985, 0.148, 0.8138], ["O", 0.4427, 0.4965, 0.5187], ["O", 0.8633, 0.0288, 0.7322], ["O", 0.8212, 0.2513, 0.1073], ["O", 0.9856, 0.4112, 0.2082], ["O", 0.3266, 0.2895, 0.2532], ["O", 0.1885, 0.8299, 0.6005], ["O", 0.1377, 0.1276, 0.5667], ["O", 0.2072, 0.4496, 0.0752], ["P", 0.5175, 0.5199, 0.4091], ["Mg", 0.0693, 0.2447, 0.6433], ["O", 0.7918, 0.9503, 0.9114], ["O", 0.4007, 0.6294, 0.8816], ["O", 0.9775, 0.6939, 0.9246], ["O", 0.1312, 0.3882, 0.5913], ["O", 0.9949, 0.9903, 0.8886], ["P", 0.5532, 0.166, 0.5816], ["O", 0.5962, 0.8897, 0.2454], ["Mg", 0.8191, 0.1048, 0.5995], ["O", 0.2079, 0.1889, 0.3868], ["P", 0.4401, 0.5253, 0.9566], ["O", 0.7107, 0.7135, 0.2621], ["O", 0.0555, 0.5825, 0.3025], ["O", 0.9516, 0.1771, 0.2787], ["O", 0.2011, 0.5895, 0.8151], ["O", 0.9884, 0.7631, 0.5431], ["O", 0.9768, 0.9151, 0.3685], ["O", 0.5281, 0.6607, 0.6174], ["P", 0.4138, 0.0461, 0.2514], ["O", 0.4524, 0.7571, 0.1715], ["O", 0.4853, 0.6394, 0.3791], ["P", 0.8635, 0.3425, 0.7148], ["O", 0.4081, 0.9663, 0.3573], ["P", 0.0965, 0.471, 0.5094], ["O", 0.0971, 0.2117, 0.8022], ["O", 0.529, 0.052, 0.5076], ["O", 0.1407, 0.2157, 0.1873], ["O", 0.0146, 0.5573, 0.5529], ["O", 0.841, 0.1919, 0.4566], ["P", 0.3282, 0.1548, 0.9784], ["P", 0.4209, 0.99, 0.4845], ["P", 0.309, 0.6328, 0.788], ["P", 0.9857, 0.7414, 0.8157], ["O", 0.4733, 0.1378, 0.6847], ["Mg", 0.1358, 0.0504, 0.8623], ["O", 0.3717, 0.153, 0.8531], ["O", 0.9084, 0.235, 0.6659], ["O", 0.2587, 0.2673, 0.9825], ["O", 0.9616, 0.6536, 0.7198], ["O", 0.1715, 0.734, 0.3782], ["O", 0.2239, 0.9502, 0.7686], ["O", 0.1918, 0.5392, 0.455], ["P", 0.7153, 0.2041, 0.1499], ["O", 0.1756, 0.9834, 0.4175], ["O", 0.6407, 0.8219, 0.4324], ["P", 0.5179, 0.8573, 0.1472], ["O", 0.2917, 0.083, 0.2344], ["O", 0.6748, 0.1043, 0.088]]}, "structure_after_r2scan": {"lattice_angstrom": [[12.121, 0.634, -0.3], [0.634, 12.142, 0.254], [-0.3, 0.254, 11.942]], "sites_fractional": [["O", 0.2904, 0.7598, 0.7612], ["O", 0.1621, 0.3705, 0.8763], ["O", 0.5493, 0.4671, 0.9465], ["P", 0.8561, 0.8998, 0.4538], ["O", 0.877, 0.5354, 0.3398], ["P", 0.8779, 0.9896, 0.8437], ["P", 0.2491, 0.3767, 0.9799], ["O", 0.3232, 0.0733, 0.5352], ["O", 0.664, 0.1774, 0.5854], ["O", 0.2532, 0.0723, 0.9474], ["O", 0.453, 0.0966, 0.0182], ["O", 0.3384, 0.5757, 0.6736], ["O", 0.81, 0.6775, 0.5486], ["O", 0.3499, 0.4241, 0.9195], ["O", 0.7673, 0.3763, 0.7718], ["P", 0.6789, 0.7862, 0.346], ["Mg", 0.1037, 0.8647, 0.4503], ["P", 0.1644, 0.6258, 0.3291], ["O", 0.5154, 0.1031, 0.2752], ["P", 0.9814, 0.4797, 0.3017], ["O", 0.4196, 0.8773, 0.5641], ["Mg", 0.5046, 0.746, 0.5071], ["Mg", 0.5068, 0.2787, 0.2944], ["P", 0.0515, 0.3097, 0.8663], ["O", 0.7913, 0.094, 0.2806], ["O", 0.7971, 0.8371, 0.3628], ["O", 0.0084, 0.2826, 0.9759], ["O", 0.857, 0.472, 0.6101], ["P", 0.2564, 0.2053, 0.2455], ["O", 0.4048, 0.5448, 0.0759], ["O", 0.4474, 0.9269, 0.1878], ["O", 0.7929, 0.9638, 0.5339], ["Mg", 0.6232, 0.3839, 0.8309], ["O", 0.5129, 0.4445, 0.7167], ["O", 0.8929, 0.865, 0.7813], ["O", 0.5502, 0.0433, 0.8115], ["P", 0.9263, 0.6903, 0.5774], ["O", 0.5749, 0.8786, 0.0311], ["Mg", 0.6295, 0.0203, 0.9711], ["O", 0.0435, 0.425, 0.4202], ["O", 0.6305, 0.4835, 0.4654], ["Mg", 0.7701, 0.5452, 0.4602], ["O", 0.9737, 0.394, 0.7846], ["O", 0.2654, 0.6137, 0.2665], ["O", 0.5708, 0.2418, 0.8458], ["P", 0.9033, 0.1031, 0.3452], ["P", 0.2029, 0.1014, 0.4686], ["Mg", 0.9874, 0.2517, 0.1436], ["Mg", 0.4205, 0.6043, 0.2216], ["O", 0.0944, 0.7997, 0.8057], ["O", 0.6513, 0.2624, 0.2289], ["O", 0.4802, 0.4519, 0.3167], ["P", 0.1808, 0.8398, 0.7214], ["O", 0.4919, 0.2442, 0.4593], ["P", 0.4628, 0.5353, 0.6394], ["P", 0.5036, 0.1607, 0.7926], ["O", 0.4348, 0.4872, 0.5208], ["O", 0.8643, 0.0669, 0.7418], ["O", 0.8284, 0.2347, 0.1266], ["O", 0.9831, 0.395, 0.2187], ["O", 0.3451, 0.2798, 0.2463], ["O", 0.1509, 0.8143, 0.6033], ["O", 0.1312, 0.1574, 0.5501], ["O", 0.2055, 0.4348, 0.0737], ["P", 0.514, 0.5131, 0.4188], ["Mg", 0.0644, 0.2709, 0.634], ["O", 0.7806, 0.9838, 0.9136], ["O", 0.3974, 0.6118, 0.8721], ["O", 0.9604, 0.6935, 0.9136], ["O", 0.1289, 0.4212, 0.6092], ["O", 0.9897, 0.9943, 0.9051], ["P", 0.5452, 0.1752, 0.5555], ["O", 0.645, 0.8454, 0.2275], ["Mg", 0.8206, 0.1334, 0.5987], ["O", 0.2272, 0.1884, 0.376], ["P", 0.4331, 0.5099, 0.9637], ["O", 0.6987, 0.6654, 0.342], ["O", 0.0662, 0.5686, 0.271], ["O", 0.9942, 0.1323, 0.2759], ["O", 0.1909, 0.5903, 0.8134], ["O", 0.9496, 0.8052, 0.514], ["O", 0.9411, 0.9626, 0.3872], ["O", 0.5215, 0.6371, 0.6276], ["P", 0.4301, 0.0284, 0.2597], ["O", 0.4952, 0.7303, 0.1573], ["O", 0.4782, 0.6372, 0.3889], ["P", 0.8623, 0.3795, 0.6981], ["O", 0.4067, 0.9694, 0.378], ["P", 0.0969, 0.4953, 0.5103], ["O", 0.0858, 0.2112, 0.7941], ["O", 0.5269, 0.0444, 0.5339], ["O", 0.1539, 0.2246, 0.1749], ["O", 0.0145, 0.6035, 0.5287], ["O", 0.8905, 0.154, 0.4556], ["P", 0.349, 0.1393, 0.9549], ["P", 0.4216, 0.9871, 0.5071], ["P", 0.2952, 0.6289, 0.7845], ["P", 0.9743, 0.7619, 0.8151], ["O", 0.4743, 0.1954, 0.662], ["Mg", 0.1223, 0.0528, 0.8565], ["O", 0.3772, 0.1789, 0.8297], ["O", 0.9011, 0.2706, 0.6443], ["O", 0.3011, 0.254, 0.0065], ["O", 0.965, 0.6918, 0.7003], ["O", 0.1213, 0.739, 0.3601], ["O", 0.1953, 0.9561, 0.7459], ["O", 0.1896, 0.5494, 0.4484], ["P", 0.7312, 0.1827, 0.171], ["O", 0.1728, 0.9961, 0.4226], ["O", 0.6051, 0.8337, 0.4325], ["P", 0.5417, 0.8371, 0.1404], ["O", 0.311, 0.0807, 0.2191], ["O", 0.6801, 0.1045, 0.0961]]}, "run_times": ["r²SCAN and HSE06 on the channel's crystal in our DFT code (8 atoms): 26 s on 16 vCPUs (Intel Xeon).", "melt, quench and vibrations of the glass with PET-MAD, 6 runs (113 atoms): 2,626 to 3,773 s each on 4 vCPUs (AMD EPYC).", "r²SCAN relaxation of the glass in our DFT code, 6 runs (113 atoms): 287 to 612 s each on 16 vCPUs (AMD EPYC, Intel Xeon).", "levels of the glass in our DFT code, once with HSE06 and twice with dielectric-dependent PBE0, 6 runs (113 atoms): 266 to 525 s each on 16 vCPUs (AMD EPYC).", "melt and quench of the insulator on the channel with PET-MAD, 10 runs (226 atoms): 773 to 1,288 s each on 16 vCPUs (AMD EPYC, Intel Xeon).", "r²SCAN relaxation of the stack in our DFT code, 10 runs (226 atoms): 145 to 548 s each on 16 vCPUs (AMD EPYC, Intel Xeon)."]}